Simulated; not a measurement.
{"formula": "Rb2Np3RuO12", "space_group": "P-1", "property": "orbital make-up of the electronic states", "method": {"name": "r²SCAN+U (U = 1 eV on Np), with Löwdin's projections of the states", "program": "dft", "known_error": "We haven't tested it with a U on an f shell, and without a U another choice of orbitals often changes a share by 10 to 60% of itself, and typically moves a centre by 0.1 eV, or by 0.3 for an early metal's d and 0.7 for a metal's p."}, "notes": ["The DFT code projects the states on free atoms' orbitals, made orthogonal by Löwdin's method, and our own script averages over energy, so counts and shares are approximate.", "A shell's centre is the mean energy of the middle 80% of its filled states, over all its element's atoms, and its marks are the means around their 10% and 90% points. Its count includes its share of the bonds, so a formally empty shell has one too.", "What a shell has below the lowest energy that is counted, as in the 2s bands of N, O and F, is left out, so its count can be short.", "Energies are from the valence-band top, and states are counted down to −12 eV, or −17 for Rb 4p. A shell may have gaps between its marks, so its centre is a mean and needn't be a level. Weight in a distant band can pull a mark far out, and the centre too.", "The U lowers the filled states of the shell that it acts on and raises the empty ones, so these figures depend on its size.", "In reality the 5f states of Np are much changed by spin–orbit coupling and by correlation, which are left out, so their figures are only a rough guide.", "The shares of the highest filled and the lowest empty state are means over any states that are degenerate with them. Those within 0.3 eV can differ, since a flatter band nearby can outweigh that state.", "The rest of the states lies in shells that aren't named, such as most elements' outer s, or in no orbital, as between the atoms. Most metals' empty p shells aren't projected on, so their neighbours' counts and shares take in part of that weight.", "The d shell of Np is wide enough to take in part of the neighbours' states, so its weight in the filled states can be too high.", "These states are calculated without spin–orbit coupling, which would split Rb 4p.", "The remaining notes are on the crystal's structure and ground state.", "The ground state's moments on neptunium are the spins alone, without the orbital moments that spin–orbit coupling brings. The real moments on neptunium, and their order, may be quite different, or they may vanish.", "With spin–orbit coupling a gap in r²SCAN+U is usually too narrow, so it needn't be nearer the real one than the gap without.", "The magnetic orders were compared without spin–orbit coupling, which is strong on Ru, and can change which is lowest.", "r²SCAN+U can choose the wrong magnetic order, or give one to a crystal that really has none."], "caution": "The crystal's structure or ground state is in some doubt; see the notes after the results.", "values": {"filled_shells": {"Rb 4p": {"electrons_per_atom": 6.0, "centre_eV": -10.96, "lower_mark_eV": -11.0, "upper_mark_eV": -10.9}, "Np 6d": {"electrons_per_atom": 1.6, "centre_eV": -4.76, "lower_mark_eV": -6.1, "upper_mark_eV": -3.1}, "Np 5f": {"electrons_per_atom": 3.6, "centre_eV": -2.85, "lower_mark_eV": -4.6, "upper_mark_eV": -1.6}, "Ru 4d": {"electrons_per_atom": 5.7, "centre_eV": -3.9, "lower_mark_eV": -6.6, "upper_mark_eV": -0.5}, "O 2p": {"electrons_per_atom": 4.6, "centre_eV": -3.76, "lower_mark_eV": -5.7, "upper_mark_eV": -2.0}}, "shares_within_0.3_eV_of_the_valence_band_top_percent": {"Ru 4d": 58, "O 2p": 22, "Np 5f": 15, "Np 6d": 2, "the rest": 2}, "shares_within_0.3_eV_of_the_conduction_band_bottom_percent": {"Ru 4d": 52, "Np 5f": 29, "O 2p": 15, "Np 6d": 3, "the rest": 2}, "shares_of_the_highest_filled_state_percent": {"Ru 4d": 65, "O 2p": 30, "Np 6d": 3, "the rest": 2}, "shares_of_the_lowest_empty_state_percent": {"Np 5f": 46, "Ru 4d": 42, "O 2p": 10, "the rest": 2}, "other_spins_edge_below_the_valence_band_top_eV": 0.62, "other_spins_edge_above_the_conduction_band_bottom_eV": 0.34, "top_and_bottom_have_opposite_spins": false}, "structure": {"cell": {"a": 7.449, "b": 7.451, "c": 7.479, "alpha": 63.16, "beta": 63.05, "gamma": 63.4}, "sites": [["Rb", "2i", 0.1173, 0.6442, 0.6435], ["Np", "1a", 0, 0, 0], ["Np", "1e", 0.5, 0.5, 0], ["Np", "1f", 0.5, 0, 0.5], ["Ru", "1d", 0.5, 0, 0], ["O", "2i", 0.1661, 0.0523, 0.6878], ["O", "2i", 0.192, 0.662, 0.0652], ["O", "2i", 0.1943, 0.0752, 0.0445], ["O", "2i", 0.4268, 0.9489, 0.2937], ["O", "2i", 0.4404, 0.3013, 0.3464], ["O", "2i", 0.4433, 0.3081, 0.9344]], "relaxed_in": "r²SCAN+U (U = 1 eV on Np)", "starting_structure": "a calculated one from the Alexandria database"}, "ground_state": {"method": "r²SCAN+U", "program": "dft", "energy_above_hull_meV_per_atom": 54, "magnetic_order": "ferrimagnetic", "kind_of_order_is_decided_in_this_method": false}, "notes_on_the_results": {"notes": ["The highest energy at which Rb 4p holds most of the states is −10.86 eV, and the next band begins 3.65 eV above that.", "The remaining notes are on the crystal's structure and ground state.", "The crystal's relaxation began in space group R-3m with 18 atoms in the primitive cell, and didn't keep that symmetry.", "The magnetic order is undecided, since the order that was lowest in rougher runs has no final run on this structure.", "The pattern of the opposed spins is in doubt, since the order that was lowest in rougher runs seems to lack a change of structure by which the ground state gained.", "The electrons with a U may settle in several states, and this is the lowest that a search found in this cell.", "The crystal has moments on Ru, which has no U, and in our tests on such compounds the gap in r²SCAN+U was typically a third of HSE06's."]}, "run_times": {"this_property": ["r²SCAN+U single point with density of states (18 atoms, 5×5×5 k-mesh, 9×9×9 k-mesh for the density of states, spin-polarised): 6.9 min on 16 vCPUs (AMD EPYC)."]}}